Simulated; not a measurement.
{"series": "A film of a tetragonal (P4mm) perovskite-type crystal (001), 17 cation planes thick, ending in BO₂, at the polar bulk's lattice, between Pt(001) electrodes", "what_changes": "the film", "about": "These values are gathered from the members' own records, and the series may have further members that aren't given here. A pair of members is compared in the methods that have both. The methods disagree on it if two put it in opposite orders, each by more than any stated margin, and it's otherwise too close to tell if one is within that margin. Signs are counted likewise. A percentage is null where the mean size is within the margin. Agreement between methods doesn't show that they're right.", "quantities": [{"quantity": "the electron barrier at the top electrode, with the polarisation pointing towards it, with HSE06's band edges, in eV", "methods_and_checks": ["Each is a shorted, periodic stack at 0 K, relaxed in r²SCAN+rVV10 in VASP from one domain, with interfaces that the learned potential PET-MAD proposed. The other methods are single points on that structure. The electrodes are strained onto the film, by amounts and in cells that can differ between members. An alloy is one ordered arrangement. A stack with an electrode of pure Fe, Co or Ni has collinear spin, and any other has no spin, even if it's magnetic. A barrier is the distance from the Fermi level to the film's band edge, extrapolated to its outermost cations along the straight line of the electrostatic potential at its middle's atoms, whose slope is the field. In a polar (001) fluorite that line is fitted with a tail from each face, which falls to 31% a plane, so its field is the one that the middle would have without the faces' distortions. The values with HSE06's edges are r²SCAN+rVV10's, moved by HSE06's shift of the edge in the film's bulk, so for one bulk their changes are r²SCAN+rVV10's own. These ideal interfaces miss our marks against measured ones, which are rough, oxidised and full of defects. Our 52 barriers with HSE06's edges are a mean of 0.6 eV (28%) off, counting three that we couldn't calculate as wholly wrong, and their changes between electrodes 0.47 eV (94%), with 71% of signs right. In GaN the Fermi level always came out too near the valence band, by up to 1.2 eV. In our own tests, HSE06 in the whole stack differed from its edges alone by a mean of 0.15 eV, and by up to 0.7 (25%). An electrode twice as thick moved two stacks' barriers by up to 0.07 eV (3%), and Quantum ESPRESSO matched VASP's PBEsol barriers to a mean of 0.01 eV (under 1%). Faces of nearly the same energy can have very different barriers, and the search can miss a lower one. Between HfO₂, Hf₀.₅Zr₀.₅O₂ and ZrO₂ on one electrode, beyond the usual shift between those films, 30% of the barriers differed by over 0.25 eV (14% of their mean), and the worst by 2.5 eV, which can reverse the change on switching. So such a difference may come from the face that was found, and not from the film or electrode."]}, {"quantity": "the electron barrier at the top electrode, with the polarisation pointing towards it, in eV", "methods_and_checks": ["Each is a shorted, periodic stack at 0 K, relaxed in r²SCAN+rVV10 in VASP from one domain, with interfaces that the learned potential PET-MAD proposed. The other methods are single points on that structure. The electrodes are strained onto the film, by amounts and in cells that can differ between members. An alloy is one ordered arrangement. A stack with an electrode of pure Fe, Co or Ni has collinear spin, and any other has no spin, even if it's magnetic. A barrier is the distance from the Fermi level to the film's band edge, extrapolated to its outermost cations along the straight line of the electrostatic potential at its middle's atoms, whose slope is the field. In a polar (001) fluorite that line is fitted with a tail from each face, which falls to 31% a plane, so its field is the one that the middle would have without the faces' distortions. These ideal interfaces miss our marks against measured ones, which are rough, oxidised and full of defects. Our 52 barriers with HSE06's edges are a mean of 0.6 eV (28%) off, counting three that we couldn't calculate as wholly wrong, and their changes between electrodes 0.47 eV (94%), with 71% of signs right. In GaN the Fermi level always came out too near the valence band, by up to 1.2 eV. In our own tests, HSE06 in the whole stack differed from its edges alone by a mean of 0.15 eV, and by up to 0.7 (25%). An electrode twice as thick moved two stacks' barriers by up to 0.07 eV (3%), and Quantum ESPRESSO matched VASP's PBEsol barriers to a mean of 0.01 eV (under 1%). Faces of nearly the same energy can have very different barriers, and the search can miss a lower one. Between HfO₂, Hf₀.₅Zr₀.₅O₂ and ZrO₂ on one electrode, beyond the usual shift between those films, 30% of the barriers differed by over 0.25 eV (14% of their mean), and the worst by 2.5 eV, which can reverse the change on switching. So such a difference may come from the face that was found, and not from the film or electrode."]}, {"quantity": "the electron barrier at the top electrode, with the polarisation pointing away from it, with HSE06's band edges, in eV", "methods_and_checks": ["Each is a shorted, periodic stack at 0 K, relaxed in r²SCAN+rVV10 in VASP from one domain, with interfaces that the learned potential PET-MAD proposed. The other methods are single points on that structure. The electrodes are strained onto the film, by amounts and in cells that can differ between members. An alloy is one ordered arrangement. A stack with an electrode of pure Fe, Co or Ni has collinear spin, and any other has no spin, even if it's magnetic. A barrier is the distance from the Fermi level to the film's band edge, extrapolated to its outermost cations along the straight line of the electrostatic potential at its middle's atoms, whose slope is the field. In a polar (001) fluorite that line is fitted with a tail from each face, which falls to 31% a plane, so its field is the one that the middle would have without the faces' distortions. The values with HSE06's edges are r²SCAN+rVV10's, moved by HSE06's shift of the edge in the film's bulk, so for one bulk their changes are r²SCAN+rVV10's own. These ideal interfaces miss our marks against measured ones, which are rough, oxidised and full of defects. Our 52 barriers with HSE06's edges are a mean of 0.6 eV (28%) off, counting three that we couldn't calculate as wholly wrong, and their changes between electrodes 0.47 eV (94%), with 71% of signs right. In GaN the Fermi level always came out too near the valence band, by up to 1.2 eV. In our own tests, HSE06 in the whole stack differed from its edges alone by a mean of 0.15 eV, and by up to 0.7 (25%). An electrode twice as thick moved two stacks' barriers by up to 0.07 eV (3%), and Quantum ESPRESSO matched VASP's PBEsol barriers to a mean of 0.01 eV (under 1%). Faces of nearly the same energy can have very different barriers, and the search can miss a lower one. Between HfO₂, Hf₀.₅Zr₀.₅O₂ and ZrO₂ on one electrode, beyond the usual shift between those films, 30% of the barriers differed by over 0.25 eV (14% of their mean), and the worst by 2.5 eV, which can reverse the change on switching. So such a difference may come from the face that was found, and not from the film or electrode."], "members": [{"member": "BaTiO₃", "note": "Its cell has 16 Å², with an electrode strained by up to 1%. It has doubts on the k-mesh. ", "HSE06's edges on r²SCAN+rVV10's line-up": 0.71}, {"member": "KNbO₃", "note": "Its cell has 16 Å², with an electrode strained by up to 1%. It has doubts on the k-mesh. ", "HSE06's edges on r²SCAN+rVV10's line-up": 0.28}, {"member": "PbTiO₃", "note": "Its cell has 15 Å², with an electrode strained by up to 1%. It has doubts on a band edge that may pin a lower method.", "HSE06's edges on r²SCAN+rVV10's line-up": 1.35}, {"member": "PbZr₀.₅Ti₀.₅O₃", "note": "Its cell has 32 Å², with an electrode strained by up to 1%. It has doubts on the k-mesh.", "HSE06's edges on r²SCAN+rVV10's line-up": 1.78}]}, {"quantity": "the electron barrier at the top electrode, with the polarisation pointing away from it, in eV", "methods_and_checks": ["Each is a shorted, periodic stack at 0 K, relaxed in r²SCAN+rVV10 in VASP from one domain, with interfaces that the learned potential PET-MAD proposed. The other methods are single points on that structure. The electrodes are strained onto the film, by amounts and in cells that can differ between members. An alloy is one ordered arrangement. A stack with an electrode of pure Fe, Co or Ni has collinear spin, and any other has no spin, even if it's magnetic. A barrier is the distance from the Fermi level to the film's band edge, extrapolated to its outermost cations along the straight line of the electrostatic potential at its middle's atoms, whose slope is the field. In a polar (001) fluorite that line is fitted with a tail from each face, which falls to 31% a plane, so its field is the one that the middle would have without the faces' distortions. These ideal interfaces miss our marks against measured ones, which are rough, oxidised and full of defects. Our 52 barriers with HSE06's edges are a mean of 0.6 eV (28%) off, counting three that we couldn't calculate as wholly wrong, and their changes between electrodes 0.47 eV (94%), with 71% of signs right. In GaN the Fermi level always came out too near the valence band, by up to 1.2 eV. In our own tests, HSE06 in the whole stack differed from its edges alone by a mean of 0.15 eV, and by up to 0.7 (25%). An electrode twice as thick moved two stacks' barriers by up to 0.07 eV (3%), and Quantum ESPRESSO matched VASP's PBEsol barriers to a mean of 0.01 eV (under 1%). Faces of nearly the same energy can have very different barriers, and the search can miss a lower one. Between HfO₂, Hf₀.₅Zr₀.₅O₂ and ZrO₂ on one electrode, beyond the usual shift between those films, 30% of the barriers differed by over 0.25 eV (14% of their mean), and the worst by 2.5 eV, which can reverse the change on switching. So such a difference may come from the face that was found, and not from the film or electrode."], "members": [{"member": "BaTiO₃", "note": "Its cell has 16 Å², with an electrode strained by up to 1%. It has doubts on the k-mesh. ", "r²SCAN+rVV10": 0.31, "PBEsol": 0.23, "LDA": 0.21, "RPBE": 0.25, "TASK": 0.44}, {"member": "KNbO₃", "note": "Its cell has 16 Å², with an electrode strained by up to 1%. It has doubts on the k-mesh. ", "r²SCAN+rVV10": 0.05, "PBEsol": -0.01, "LDA": -0.03, "RPBE": 0.0, "TASK": 0.14}, {"member": "PbTiO₃", "note": "Its cell has 15 Å², with an electrode strained by up to 1%. It has doubts on a band edge that may pin a lower method.", "r²SCAN+rVV10": 0.82, "PBEsol": 0.64, "LDA": 0.59, "RPBE": 0.68, "TASK": 1.04}, {"member": "PbZr₀.₅Ti₀.₅O₃", "note": "Its cell has 32 Å², with an electrode strained by up to 1%. It has doubts on the k-mesh.", "r²SCAN+rVV10": 1.48, "PBEsol": 1.22, "LDA": 1.17, "RPBE": 1.27, "TASK": 1.79}], "agreement": {"margin": 0.05, "all methods": {"on_each_member's_sign": {"agree": 3, "disagree": 0, "too_close_to_tell": 1}, "on_each_pair's_order": {"agree": 6, "disagree": 0}}, "PBEsol against r²SCAN+rVV10": {"on_each_member's_sign": {"agree": 3, "disagree": 0, "too_close_to_tell": 1}, "on_each_pair's_order": {"agree": 6, "disagree": 0}, "mean_difference": -0.145, "mean_absolute_difference_as_percent_of_the_mean_size": 21.8, "mean_absolute_difference_in_changes_between_members_as_percent_of_their_mean_size": 14.6}, "LDA against r²SCAN+rVV10": {"on_each_member's_sign": {"agree": 3, "disagree": 0, "too_close_to_tell": 1}, "on_each_pair's_order": {"agree": 6, "disagree": 0}, "mean_difference": -0.18, "mean_absolute_difference_as_percent_of_the_mean_size": 27.1, "mean_absolute_difference_in_changes_between_members_as_percent_of_their_mean_size": 17.1}, "RPBE against r²SCAN+rVV10": {"on_each_member's_sign": {"agree": 3, "disagree": 0, "too_close_to_tell": 1}, "on_each_pair's_order": {"agree": 6, "disagree": 0}, "mean_difference": -0.115, "mean_absolute_difference_as_percent_of_the_mean_size": 17.3, "mean_absolute_difference_in_changes_between_members_as_percent_of_their_mean_size": 11.7}, "TASK against r²SCAN+rVV10": {"on_each_member's_sign": {"agree": 3, "disagree": 0, "too_close_to_tell": 1}, "on_each_pair's_order": {"agree": 6, "disagree": 0}, "mean_difference": 0.188, "mean_absolute_difference_as_percent_of_the_mean_size": 28.2, "mean_absolute_difference_in_changes_between_members_as_percent_of_their_mean_size": 15.6}}}, {"quantity": "the upward polarisation in the film's middle, as a share of the bulk's at the same strain, after relaxing from the upward state", "methods_and_checks": ["Each is a shorted, periodic stack at 0 K, relaxed in r²SCAN+rVV10 in VASP from one domain, with interfaces that the learned potential PET-MAD proposed. The other methods are single points on that structure. The electrodes are strained onto the film, by amounts and in cells that can differ between members. An alloy is one ordered arrangement. A stack with an electrode of pure Fe, Co or Ni has collinear spin, and any other has no spin, even if it's magnetic. The barriers' changes on switching also miss our mark. Eight are a mean of 0.7 eV (130%) from measured ones, which is worse than guessing no change. SrRuO₃'s screening length on BaTiO₃ is 2.1 and 3.4 times two measured ones. An electrode twice as thick moved two stacks' changes by 0.05 eV (14 and 10%). Faces of nearly the same energy can have very different barriers, and the search can miss a lower one. Between HfO₂, Hf₀.₅Zr₀.₅O₂ and ZrO₂ on one electrode, beyond the usual shift between those films, 30% of the barriers differed by over 0.25 eV (14% of their mean), and the worst by 2.5 eV, which can reverse the change on switching. So such a difference may come from the face that was found, and not from the film or electrode."], "members": [{"member": "BaTiO₃", "note": "Its cell has 16 Å², with an electrode strained by up to 1%. It has doubts on the k-mesh. ", "r²SCAN+rVV10": 0.76}, {"member": "KNbO₃", "note": "Its cell has 16 Å², with an electrode strained by up to 1%. It has doubts on the k-mesh. ", "r²SCAN+rVV10": 0.78}, {"member": "PbTiO₃", "note": "Its cell has 15 Å², with an electrode strained by up to 1%. It has doubts on a band edge that may pin a lower method.", "r²SCAN+rVV10": 0.93}, {"member": "PbZr₀.₅Ti₀.₅O₃", "note": "Its cell has 32 Å², with an electrode strained by up to 1%. It has doubts on the k-mesh.", "r²SCAN+rVV10": 0.97}]}, {"quantity": "the top electrode's electron barrier with the polarisation pointing away from it, less that with it pointing towards it, in eV", "methods_and_checks": ["Each is a shorted, periodic stack at 0 K, relaxed in r²SCAN+rVV10 in VASP from one domain, with interfaces that the learned potential PET-MAD proposed. The other methods are single points on that structure. The electrodes are strained onto the film, by amounts and in cells that can differ between members. An alloy is one ordered arrangement. A stack with an electrode of pure Fe, Co or Ni has collinear spin, and any other has no spin, even if it's magnetic. A barrier is the distance from the Fermi level to the film's band edge, extrapolated to its outermost cations along the straight line of the electrostatic potential at its middle's atoms, whose slope is the field. In a polar (001) fluorite that line is fitted with a tail from each face, which falls to 31% a plane, so its field is the one that the middle would have without the faces' distortions. A cubic electrode on a perovskite starts from one registry in both polarities, and otherwise each polarity has its own lowest interfaces. A change in their bonding can outweigh the imperfect screening, and reverse the sign. The barriers' changes on switching also miss our mark. Eight are a mean of 0.7 eV (130%) from measured ones, which is worse than guessing no change. SrRuO₃'s screening length on BaTiO₃ is 2.1 and 3.4 times two measured ones. An electrode twice as thick moved two stacks' changes by 0.05 eV (14 and 10%). Faces of nearly the same energy can have very different barriers, and the search can miss a lower one. Between HfO₂, Hf₀.₅Zr₀.₅O₂ and ZrO₂ on one electrode, beyond the usual shift between those films, 30% of the barriers differed by over 0.25 eV (14% of their mean), and the worst by 2.5 eV, which can reverse the change on switching. So such a difference may come from the face that was found, and not from the film or electrode."]}, {"quantity": "the top electrode's effective screening length, in Å", "methods_and_checks": ["Each is a shorted, periodic stack at 0 K, relaxed in r²SCAN+rVV10 in VASP from one domain, with interfaces that the learned potential PET-MAD proposed. The other methods are single points on that structure. The electrodes are strained onto the film, by amounts and in cells that can differ between members. An alloy is one ordered arrangement. A stack with an electrode of pure Fe, Co or Ni has collinear spin, and any other has no spin, even if it's magnetic. A barrier is the distance from the Fermi level to the film's band edge, extrapolated to its outermost cations along the straight line of the electrostatic potential at its middle's atoms, whose slope is the field. In a polar (001) fluorite that line is fitted with a tail from each face, which falls to 31% a plane, so its field is the one that the middle would have without the faces' distortions. The effective screening length is ε₀ times the barrier's change on switching, over the displacement field's. A cubic electrode on a perovskite starts from one registry in both polarities, and otherwise each polarity has its own lowest interfaces. A change in their bonding can outweigh the imperfect screening, and reverse the sign. The barriers' changes on switching also miss our mark. Eight are a mean of 0.7 eV (130%) from measured ones, which is worse than guessing no change. SrRuO₃'s screening length on BaTiO₃ is 2.1 and 3.4 times two measured ones. An electrode twice as thick moved two stacks' changes by 0.05 eV (14 and 10%). Faces of nearly the same energy can have very different barriers, and the search can miss a lower one. Between HfO₂, Hf₀.₅Zr₀.₅O₂ and ZrO₂ on one electrode, beyond the usual shift between those films, 30% of the barriers differed by over 0.25 eV (14% of their mean), and the worst by 2.5 eV, which can reverse the change on switching. So such a difference may come from the face that was found, and not from the film or electrode."]}, {"quantity": "the field along the polarisation, in MV/cm", "methods_and_checks": ["Each is a shorted, periodic stack at 0 K, relaxed in r²SCAN+rVV10 in VASP from one domain, with interfaces that the learned potential PET-MAD proposed. The other methods are single points on that structure. The electrodes are strained onto the film, by amounts and in cells that can differ between members. An alloy is one ordered arrangement. A stack with an electrode of pure Fe, Co or Ni has collinear spin, and any other has no spin, even if it's magnetic. A barrier is the distance from the Fermi level to the film's band edge, extrapolated to its outermost cations along the straight line of the electrostatic potential at its middle's atoms, whose slope is the field. In a polar (001) fluorite that line is fitted with a tail from each face, which falls to 31% a plane, so its field is the one that the middle would have without the faces' distortions. A cubic electrode on a perovskite starts from one registry in both polarities, and otherwise each polarity has its own lowest interfaces. A change in their bonding can outweigh the imperfect screening, and reverse the sign. The barriers' changes on switching also miss our mark. Eight are a mean of 0.7 eV (130%) from measured ones, which is worse than guessing no change. SrRuO₃'s screening length on BaTiO₃ is 2.1 and 3.4 times two measured ones. An electrode twice as thick moved two stacks' changes by 0.05 eV (14 and 10%). Faces of nearly the same energy can have very different barriers, and the search can miss a lower one. Between HfO₂, Hf₀.₅Zr₀.₅O₂ and ZrO₂ on one electrode, beyond the usual shift between those films, 30% of the barriers differed by over 0.25 eV (14% of their mean), and the worst by 2.5 eV, which can reverse the change on switching. So such a difference may come from the face that was found, and not from the film or electrode."]}]}